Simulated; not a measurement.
{"title": "Diffusion of Os through Hf, by vacancies", "series": ["Guests in Hf, on the host's site", "Os in elemental metals, on the host's site"], "method": "Plane-wave PAW DFT in our DFT code, in a neutral periodic cell of the ideal crystal, of fixed size, at 0 K, with no zero-point energy or spin–orbit coupling. The learned potential PET-MAD-S 1.6 proposed starting structures, and gives none of the values. r²SCAN relaxed them with quicker settings: a 2×2×2 k-mesh, a smearing of 0.2 eV, coarser grids, larger cores for a host's late metals, and plane waves that fade out around 390 eV. r²SCAN's energies are single points at those structures, on a 5×5×5 mesh (interpolated from a coarser one) with that cutoff at 570 eV and a search for lower electronic and magnetic states, and are extrapolated from a smearing of 0.1 eV to none. PBEsol, RPBE and optB86b-vdW gave single points on the coarse mesh, with spin only where r²SCAN has moments and with those structures stretched to each one's own lattice, and take r²SCAN's correction for the mesh.", "search": "The potential found 15 forms and tried 96 paths between them. r²SCAN then made 17 relaxations, screened the saddles that could matter by single points, and made 10 climbing-image elastic bands, from bent starts. No saddle's vibrations were calculated. The search allows one vacancy, within 5.7 Å of the guest, and at most one host atom on a wrong site, so it leaves out clusters of vacancies. This is diffusion through the perfect lattice, while in a real film grain boundaries are often much faster.", "definitions": "The migration barrier is the highest saddle of the lowest path found on which the guest can travel without end, over the defect's lowest form. The pair has to travel as a whole, so the vacancy must also get round the guest, or leave it and come back. A binding energy is positive where the two attract. The activation energies are the highest saddle over the lone guest on its site, with and without the cost of making the vacancy, and hold at low temperature while few guests are paired. But where a vacancy costs less than the binding energy, most guests on these sites are paired in equilibrium, so the one with equilibrium vacancies counts from the pair, and equals the migration barrier. Clusters aren't allowed for. A guest that prefers another sort of site has to pay that difference too. A removed host atom joins the host. A relaxation volume is by how much the defect would swell the crystal at a fixed shape (which the bulk modulus also assumes), and directions are on the conventional cell's three axes.", "known_errors": "Against measurements, the main method's activation energies were 7% off on average (0.23 eV, and at worst 32% too low, for Pt in Pt) for self-diffusion in 9 metals, and 6% off on average (0.22 eV, and at worst 17% too high, for Al in Zr) for 14 solutes in Ni, W, Ti and Zr. Differences between guests in one host were off by 0.28 eV, which is 74% of their mean size, and 10 of the 11 over 0.3 eV had the right sign. That misses our mark for the differences. The barrier wasn't checked apart from the other terms. In tests, a final mesh 1.6 times as dense moved 9 barriers by 0.01 eV on average (0.4% of their size, and 0.03 eV at most), and 21 vacancies' formation energies by 0.03 eV on average (1.4% of their size, and 0.13 eV at most). Cells of twice the size moved 14 barriers by 0.09 eV on average (3.0% of their size, and 0.39 eV at most), and 12 vacancies' formation energies by 0.07 eV on average (2.3% of their size, and 0.29 eV at most). VASP in our DFT code's place moved 7 barriers by 0.01 eV on average (0.3% of their size, and 0.02 eV at most), and 4 vacancies' formation energies by 0.01 eV on average (0.3% of their size, and 0.02 eV at most). The search can miss a lower path or form. Of 53 routes that a test searched again, twice as hard and with other potentials, 4 ended with a saddle or a resting form over 0.1 eV lower, and 2 with one that much higher, by up to 23% of the barrier. Binding energies are less sure in proportion. The denser mesh moved 7 of them by 0.03 eV on average (9% of their size, and 0.06 eV at most), and the larger cells moved 10 by 0.04 eV (10%, and 0.14 eV at most).", "host": {"name": "Hf", "structure": "hexagonal close-packed", "space_group": "P6_3/mmc (194)", "r²SCAN lattice constants, Å": [3.199, 3.199, 5.047], "r²SCAN bulk modulus, GPa": 110, "supercell": "96 sites, at least 12.79 Å from their images"}, "values": {"migration barrier, eV": {"r²SCAN": 1.08, "PBEsol": 1.04, "RPBE": 0.93, "optB86b-vdW": 0.99}, "vacancy's formation energy, eV": {"r²SCAN": 2.52, "PBEsol": 2.35, "RPBE": 2.25, "optB86b-vdW": 2.32}, "activation energy with equilibrium vacancies, eV": {"r²SCAN": 3.39, "PBEsol": 3.19, "RPBE": 3.01, "optB86b-vdW": 3.12}, "binding energy of the lowest pair, eV": {"r²SCAN": 0.21, "PBEsol": 0.2, "RPBE": 0.17, "optB86b-vdW": 0.18}, "activation energy at a fixed concentration of vacancies, eV": {"r²SCAN": 0.87, "PBEsol": 0.84, "RPBE": 0.77, "optB86b-vdW": 0.8}, "r²SCAN binding energy of a pair 5.5 Å apart, partly with the quicker settings, eV": -0.04, "the path's highest hop that moves the guest": {"in which": "the guest moves 3.18 Å", "its top over the lowest pair, eV": {"r²SCAN": 1.08, "PBEsol": 1.04, "RPBE": 0.93, "optB86b-vdW": 0.99}}, "directions": "That barrier is for travel within the (0 0 1) plane or any equivalent. A vacancy that goes further than 5.7 Å from the guest wasn't tried, and might open more directions at that barrier.", "migration barrier in all three dimensions (an upper bound), eV": {"r²SCAN": 1.27, "PBEsol": 1.16, "RPBE": 1.09, "optB86b-vdW": 1.1}, "agreement": "r²SCAN, PBEsol, RPBE and optB86b-vdW put the migration barrier from 0.93 to 1.08 eV, a spread of 14% of r²SCAN's value."}, "rates": {"about": "Each is log₁₀ of a rate in s⁻¹, as ν exp(−E/kT) with that functional's energy. ν is 1.6 THz, the frequency in a sine-shaped well of the limiting hop's r²SCAN height, length and mass. That leaves out the entropy and the number of equivalent hops, which can add two or more decades, and an error of 0.1 eV is 0.75 decades at 400 °C.", "one pair's passages over the highest saddle": {"100 °C": {"r²SCAN": -2.4, "PBEsol": -1.8, "RPBE": -0.4, "optB86b-vdW": -1.1}, "400 °C": {"r²SCAN": 4.1, "PBEsol": 4.4, "RPBE": 5.2, "optB86b-vdW": 4.8}, "800 °C": {"r²SCAN": 7.1, "PBEsol": 7.3, "RPBE": 7.8, "optB86b-vdW": 7.6}}, "one guest atom's, with equilibrium vacancies": {"100 °C": {"r²SCAN": -33.5, "PBEsol": -30.9, "RPBE": -28.5, "optB86b-vdW": -30.0}, "400 °C": {"r²SCAN": -13.1, "PBEsol": -11.7, "RPBE": -10.3, "optB86b-vdW": -11.2}, "800 °C": {"r²SCAN": -3.7, "PBEsol": -2.8, "RPBE": -1.9, "optB86b-vdW": -2.5}}}, "the lowest form, in r²SCAN": {"form": "The guest is on a site of Hf, 0.6 Å from its centre. Empty site: Hf (3.5 Å from the guest).", "guest's nearest atoms' distances, Å": {"Hf": [2.72, 2.72, 2.82, 2.82, 2.9, 2.91, 3.34, 3.34, 3.43, 3.45, 3.47]}, "guest's moment, μB": 0.0, "relaxation volume, Å³": -18.9, "atoms around the guest (x y z from it, Å)": "Hf -1.11 2.48 0.00; Hf -2.71 -0.28 0.00; Hf 0.69 1.41 2.34; Hf -0.88 -1.31 2.34; Hf -1.01 -1.22 -2.43; Hf 0.55 1.48 -2.44; Hf 2.17 2.53 -0.03; Hf -1.12 -3.15 -0.03; Hf 1.88 -2.86 0.13; Hf 2.09 -1.21 -2.46; Hf 3.46 -0.20 0.10"}, "the highest saddle, in r²SCAN": {"on a hop in which": "the guest moves 3.18 Å", "guest's nearest atoms' distances, Å": {"Hf": [2.51, 2.66, 2.78, 2.79, 3.18, 3.19]}, "guest's moment, μB": 0.0, "relaxation volume, Å³": -15.1, "atoms around the guest (x y z from it, Å)": "Hf 0.00 2.46 -0.53; Hf 0.01 -1.50 2.20; Hf -1.56 1.21 1.97; Hf 1.57 1.21 1.96; Hf 0.00 -3.15 -0.39; Hf 0.01 -1.41 -2.86; Hf -1.61 1.34 -2.97; Hf 1.62 1.34 -2.97"}, "path": {"about": "Energies here are r²SCAN's with the quicker settings, over form A, which is the lowest with the final ones. These hops can be repeated without end, and each round advances the guest by 3.2 Å along [1 1 0] on average.", "forms": {"A": {"energy, eV": 0.0, "form": "The guest is on a site of Hf, 0.6 Å from its centre. Empty site: Hf (3.5 Å from the guest)."}, "B": {"energy, eV": 0.03, "form": "The guest lies off the sites, 0.73 Å from the nearest. Empty sites: Hf (0.7 Å from the guest), Hf (3.8 Å from the guest)."}, "C": {"energy, eV": 0.05, "form": "The guest is on a site of Hf, 0.6 Å from its centre. Empty or shared sites: Hf (3.2 Å from the guest), Hf (3.7 Å from the guest). An atom of Hf lies off the sites, 2.76 Å from the guest."}}, "hops": [{"from": "A", "to": "B", "in which": "an atom of Hf moves 2.81 Å", "top, eV": 0.14}, {"from": "B", "to": "C", "in which": "an atom of Hf moves 2.22 Å", "top, eV": 0.17}, {"from": "C", "to": "C", "in which": "the guest moves 3.18 Å", "top, eV": 1.09}, {"from": "C", "to": "B", "in which": "an atom of Hf moves 2.22 Å", "top, eV": 0.17}, {"from": "B", "to": "A", "in which": "an atom of Hf moves 2.81 Å", "top, eV": 0.14}]}, "run_times": ["r²SCAN relaxation of the perfect supercell, in our DFT code (96 atoms): 105 s on 16 vCPUs (AMD EPYC).", "r²SCAN single points at the full cutoff, on the fine mesh with a search for lower electronic states, and on the coarse mesh, in our DFT code, 7 runs (95 to 96 atoms): 66 to 105 s each on one H100.", "single points in PBEsol, RPBE, optB86b-vdW, in our DFT code, 4 runs (95 to 96 atoms): 15 to 62 s each on one H100.", "relaxations of a reference crystal or molecule in each functional, in our DFT code, 4 runs (2 atoms): 12 to 38 s each on 8 vCPUs (AMD EPYC).", "a search for forms and paths with the learned potential PET-MAD-S 1.6, which only proposes structures (95 atoms): 785 s on 8 vCPUs (Intel Xeon).", "a stretch of the search for the lowest path, which is many r²SCAN relaxations and elastic bands, in our DFT code (95 atoms): 500 s on one H100.", "a search for single sites' forms with the learned potential PET-MAD-S 1.6, which only proposes structures, 2 runs (95 to 96 atoms): 106 to 109 s each on 4 vCPUs (AMD EPYC).", "r²SCAN relaxations of one site, in our DFT code, 2 runs (95 to 96 atoms): 364 to 585 s each on 8 vCPUs (AMD EPYC, AMD EPYC 9755)."]}